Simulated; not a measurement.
{"material": "amorphous Al₅₀Li₂₅Si₁₃P₁₂ oxide", "family": "silicate glasses and oxynitrides", "design": {"base": "Al", "second": "Si", "second_percent": 13, "third": "Li", "third_percent": 25, "fourth": "P", "fourth_percent": 12, "nitrogen": 0}, "nominal_atomic_percent": {"Al": 20.53, "Li": 10.27, "O": 58.93, "P": 4.93, "Si": 5.34}, "method": "The learned potential PET-MAD-S 1.6 cooled 6 melts of about 101 atoms (starting temperature 3400 to 4000 K) at 92 to 110 K/ps, with its pressure corrected to DFT's, to 45% of their starting temperature, and then to 300 K in a few ps. r²SCAN+rVV10 then relaxed each glass's atoms and volume at 0 K. Springs kept the hot anions from pairing. So fast a quench leaves more disorder than a real glass has, and the composition may really crystallise or unmix. VASP then calculated the cells in r²SCAN+rVV10 at one k-point, without spin. A cell counts as relaxed if no force is over 0.15 eV/Å. A learned potential proposes how the ions follow a strain or a field, and directions in which it slides are pinned. That can leave one cell's modulus a fifth too high. The moduli are Voigt's averages, an upper bound. Neighbours are counted within 1.32 times the cation's usual distance to its three nearest anions, and their means are over the cations. The mean bond length averages each kind of bond's median. The formation energy is from the elements' crystals and molecules, whose runs had their own cutoff and k-meshes, with no correction. The electrons' responses are plain r²SCAN's. The spectrum is of independent electrons on a finer mesh, with the empty bands raised by HSE06's shift. Tauc's line is fitted where α is 30,000 to 200,000 per cm, and no gap is given where it ends well below the cells' lowest transitions. The index is at 633 nm, from ε∞ in a finite field, with that spectrum's dispersion.", "check_against_measurements": {"summary": "Against measurements on dense films and bulk glasses of oxides and oxynitrides, this method's mean error, and its root-mean-square error in a change, were: density 1% low and 5% (45 cases); Young's modulus 18% low and 21% (29 cases); index 1% high and 3% (34 cases); dielectric constant κ 3% low and 37% (76 cases); Tauc gap 13% low and 23% (31 cases, and 1 with no value). Over amorphous materials of all sorts, they were 1% high and 2% for 50 bond lengths, and 1% high and 13% for 53 coordination numbers. No formation energy or thermal conductivity was compared.", "properties": {"density": {"bar": "met", "least_change_taken_as_resolved": "12%"}, "Young's modulus": {"bar": "missed, with an error in a change of 21% (23% among films), against a bar of 11% and 64% for predicting no change", "least_change_taken_as_resolved": "26%"}, "refractive index": {"bar": "missed, with an error in a change of 4.1% among films, against a bar of 3.5% and 19% for predicting no change", "least_change_taken_as_resolved": "7%"}, "dielectric constant κ": {"bar": "missed, with an error in a change of 37% (45% among films), against a bar of 15% and 90% for predicting no change", "least_change_taken_as_resolved": "45%"}, "Tauc gap": {"bar": "missed, with an error in a change of 23%, against a bar of 9% and 39% for predicting no change", "least_change_taken_as_resolved": "26%"}, "mean bond length": {"bar": "missed, with an error in a change of 2.7% among films, against a bar of 2% and 22% for predicting no change", "least_change_taken_as_resolved": "4%"}, "mean coordination number": {"bar": "missed, with an error in a change of 13% (15% among films), against a bar of 10% and 69% for predicting no change", "least_change_taken_as_resolved": "17%"}}}, "density_g_per_cm3": {"mean": 2.779, "standard_error": 0.037, "cells": 6}, "youngs_modulus_gpa": {"mean": 110.587, "standard_error": 5.599, "cells": 5}, "refractive_index": {"mean": 1.602, "standard_error": 0.005, "cells": 4}, "static_dielectric_constant": {"mean": 7.234, "standard_error": 0.026, "cells": 4}, "tauc_gap_ev": {"mean": 6.292, "standard_error": 0.034, "cells": 4}, "mean_coordination": {"mean": 4.262, "standard_error": 0.06, "cells": 6}, "mean_bond_length_angstrom": {"mean": 1.803, "standard_error": 0.006, "cells": 6}, "formation_energy_ev_per_atom": {"mean": -2.96, "standard_error": 0.004, "cells": 6}, "reuss_lower_bound_on_youngs_modulus_gpa": 102.874, "neighbours": {"Al": {"O": {"number": 4.403, "median_distance_angstrom": 1.793}}, "Li": {"O": {"number": 4.242, "median_distance_angstrom": 2.033}}, "O": {"Al": {"number": 1.534, "median_distance_angstrom": 1.793}, "Li": {"number": 0.739, "median_distance_angstrom": 2.033}, "P": {"number": 0.337, "median_distance_angstrom": 1.537}, "Si": {"number": 0.36, "median_distance_angstrom": 1.623}}, "P": {"O": {"number": 4.0, "median_distance_angstrom": 1.537}}, "Si": {"O": {"number": 4.0, "median_distance_angstrom": 1.623}}}, "spectrum": {"note": "Near and below the gap it includes the defect states that so fast a quench leaves.", "photon_energy_ev": [5.3, 5.8, 6.3, 6.8, 7.3, 7.8, 8.3, 8.8, 9.3], "epsilon_2": [0.0, 0.003, 0.012, 0.064, 0.154, 0.355, 0.515, 0.726, 0.94]}, "notes_on_the_results": {"remarks": ["Cell 1 gave no elastic constants. They came out unstable, which this method's noise can cause.", "HSE06's highest filled and lowest empty levels at Γ, which may be a defect's, lie 5.84, 6.13, 5.83, 6.08 eV apart in the cells. It puts the six levels on each side of the gap 1.16 eV further apart, on average, than r²SCAN does.", "Tauc's line is fitted to the cells' mean r²SCAN spectrum of independent electrons, raised by that much, where α is 30,000 to 200,000 cm⁻¹. α first reaches 10,000 cm⁻¹ at 6.70 eV and 100,000 cm⁻¹ at 8.15 eV.", "The cells' own indices are 1.590, 1.599, 1.607, 1.613, and those cells' mean density is 2.794 g/cm³."]}, "run_times": ["melt and quench on the learned potential PET-MAD-S 1.6 (with VASP's single points, to correct its pressure), 6 runs (100 to 102 atoms): 6,341 to 11,165 s each on 4 vCPUs (AMD EPYC).", "r²SCAN+rVV10 relaxation in VASP, 6 runs (100 to 102 atoms): 157 to 369 s each on 16 vCPUs (AMD EPYC, Intel Xeon).", "r²SCAN response to a field in VASP, 4 runs (100 to 102 atoms): 457 to 1,172 s each on 16 vCPUs (AMD EPYC, Intel Xeon).", "r²SCAN+rVV10 force constants in VASP, 4 runs (100 to 102 atoms): 540 to 631 s each on 16 vCPUs (AMD EPYC, Intel Xeon).", "r²SCAN+rVV10 elastic constants in VASP, with no result: 924 s on 16 vCPUs (Intel Xeon).", "HSE06 levels in VASP, 4 runs (100 to 102 atoms): 95 to 147 s each on 16 vCPUs (AMD EPYC).", "r²SCAN optical spectrum in VASP, 4 runs (100 to 102 atoms): 336 to 627 s each on 16 vCPUs (AMD EPYC, Intel Xeon).", "r²SCAN+rVV10 elastic constants in VASP, 5 runs (100 to 102 atoms): 670 to 1,472 s each on 16 vCPUs (AMD EPYC)."]}